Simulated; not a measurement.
{"formula": "C10H18N2O3", "space_group": "P2_1", "property": "effective masses", "method": {"name": "r²SCAN+rVV10 without spin–orbit coupling or phonons, as the bare bands' conductivity masses, averaged over each edge's carriers at 300 K", "program": "The DFT code and BoltzTraP2 26.3.1"}, "notes": ["A carrier's mass is the harmonic mean over directions.", "The distance to the next band is the least at one k-point, among the states within 0.1 eV of the edge.", "A density-of-states mass gives the effective density of states at 300 K, and can lie under the conductivity mass where a band isn't parabolic.", "Values are capped at 50 mₑ. A heavier mass is only rough, and the interpolation's noise can make it far too light.", "Coordinates of k are in the reciprocal axes of the conventional cell.", "The remaining notes are on the crystal's structure and ground state.", "In a crystal of molecules, the gap in r²SCAN+rVV10 was typically 35 to 45% narrower than by G₀W₀ in our tests."], "values": {"electron_mass_mₑ": 19, "electron_masses_by_direction_mₑ": {"along b": 12, "along a": 20, "normal to the ab plane": "over 50"}, "electron_density_of_states_mass_mₑ": 13, "effective_density_of_conduction_states_at_300_K_per_cm3": 1.1e+21, "conduction_bottom_at": "zone-boundary point k = (0.5, 0, 0)", "distance_to_the_next_conduction_band_eV": 0.0, "hole_mass_mₑ": 8.4, "hole_masses_by_direction_mₑ": {"along b": 3.3, "at 9° from [10−1]": 25, "at 21° from the normal to the bc plane": "over 50"}, "hole_density_of_states_mass_mₑ": 11, "effective_density_of_valence_states_at_300_K_per_cm3": 9.6e+20, "valence_top_at": "zone-boundary point k = (0, 0, 0.5)", "distance_to_the_next_valence_band_eV": 0.0}, "structure": {"cell": {"a": 6.22, "b": 10.419, "c": 8.664, "beta": 107.39}, "sites": [["C", "2a", 0.0019, 0.001, 0.0075], ["C", "2a", 0.0141, 0.3962, 0.4865], ["C", "2a", 0.0349, 0, 0.1894], ["C", "2a", 0.168, 0.8937, 0.4297], ["C", "2a", 0.1698, 0.402, 0.0809], ["C", "2a", 0.2437, 0.0697, 0.2908], ["C", "2a", 0.3409, 0.7908, 0.4993], ["C", "2a", 0.4018, 0.1673, 0.8123], ["C", "2a", 0.4453, 0.0383, 0.2313], ["C", "2a", 0.4812, 0.1524, 0.9922], ["H", "2a", 0.0605, 0.9219, 0.6405], ["H", "2a", 0.0609, 0.5975, 0.0328], ["H", "2a", 0.1159, 0.5418, 0.7898], ["H", "2a", 0.1029, 0.3053, 0.049], ["H", "2a", 0.0911, 0.3013, 0.493], ["H", "2a", 0.1439, 0.4663, 0.5427], ["H", "2a", 0.2103, 0.4142, 0.2115], ["H", "2a", 0.2191, 0.1733, 0.2944], ["H", "2a", 0.2662, 0.6963, 0.4643], ["H", "2a", 0.2434, 0.2212, 0.7776], ["H", "2a", 0.2595, 0.8886, 0.9738], ["H", "2a", 0.325, 0.4103, 0.0476], ["H", "2a", 0.3948, 0.7978, 0.631], ["H", "2a", 0.3706, 0.0762, 0.7484], ["H", "2a", 0.4113, 0.5986, 0.7102], ["H", "2a", 0.4869, 0.8012, 0.4556], ["H", "2a", 0.4913, 0.9375, 0.2561], ["H", "2a", 0.5299, 0.2214, 0.7779], ["O", "2a", 0.076, 0.8743, 0.259], ["O", "2a", 0.2747, 0.0186, 0.4482], ["O", "2a", 0.3705, 0.7222, 0.9205], ["N", "2a", 0.209, 0.9827, 0.9621], ["N", "2a", 0.3854, 0.0585, 0.058]], "relaxed_in": "r²SCAN+rVV10", "starting_structure": "a measured one from the Crystallography Open Database"}, "ground_state": {"method": "r²SCAN+rVV10", "program": "dft", "energy_above_hull_meV_per_atom": 174, "magnetic_order": "none"}, "notes_on_the_results": {"notes": ["Electrons, whose edge lies at the zone-boundary point k = (0.5, 0, 0): 11.5 mₑ along b, 19.8 along a and 52 normal to the ab plane, with a harmonic mean of 19.1. Their density-of-states mass, with all bands and valleys, is 12.7 mₑ. At the edge's own wavevector, the next band lies 0.11 eV higher. Among the states within 0.1 eV of the edge, that vertical distance falls to zero.", "The valence band comes within 0.02 eV of its top at the zone-boundary point k = (0.5, 0, 0) too.", "Holes, whose edge lies at the zone-boundary point k = (0, 0, 0.5): 3.33 mₑ along b, 24.6 at 9° from [10−1] and 66 at 21° from the normal to the bc plane, with a harmonic mean of 8.42. Their band comes within 0.02 eV of that edge at the zone-boundary point k = (0.5, 0, 0), where the gap counts as direct. Their density-of-states mass, with all bands and valleys, is 11.3 mₑ. At the edge's own wavevector, the next band lies 0.10 eV lower. Among the states within 0.1 eV of the edge, that vertical distance falls to zero.", "The remaining notes are on the crystal's structure and ground state.", "Its volume ends 6% smaller than in the measured structure from which it began. The calculation leaves out thermal and zero-point expansion."], "on_the_method": {"known_error": "We have no test on crystals of molecules or on bands as narrow as its electrons' and holes', whose masses depend strongly on the functional, and whose real carriers often hop as small polarons."}}, "run_times": {"this_property": ["r²SCAN+rVV10 single point with band energies, 5 runs (66 atoms, 20 k-points): from 18 s (bands at 38 k-points) to 2.8 min (bands at 320 k-points) on 16 vCPUs, summing to 8.0 min.", "BoltzTraP2, band interpolation and Boltzmann transport (66 atoms, 7 bands, 500 irreducible k-points): 3 s on 4 vCPUs (Intel Xeon).", "Together these used 2.1 vCPU-hours."]}}